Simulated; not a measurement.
{"step": "SiH2F* → SiH2* + F*", "face": "tetragonal WSi₂(112)", "about": "Part of a network of reactions for the thermal atomic layer deposition of WSi2 on itself. The slab was cut from the crystal at rev-vdW-DF2's lattice (a = 3.226, c = 7.858 Å), and is 8.4 Å thick, with its lowest 57% of atoms held and Si outermost. In rev-vdW-DF2 it had the lowest surface energy of 19 endings of 9 low-index faces that aren't polar, each in its smallest cell, at chemical potentials midway between those of the film's equilibria with its two neighbouring solids. In rev-vdW-DF2's tests of this slab with Cl, CO and an adatom, a finer k-mesh than the energies' moved an energy of adsorption by up to 0.005 eV (0.3%), a wider cell (where the site was the same) by 0.04 eV (2.4%), and more held layers by 0.09 eV (5.5%), where the percentages are of those energies' mean size. Its outer atoms shift off their symmetric places, in patterns that lie within 0.02 eV a cell of one another. The film is taken to be this form of the crystal, though it may grow in another, or be amorphous.", "method": "Plane-wave PAW DFT in our DFT code. rev-vdW-DF2 made the structures and vibrations, from starts that learned potentials proposed, and r²SCAN+rVV10, optB88-vdW and RPBE are single points on those structures. optB88-vdW is close kin to rev-vdW-DF2, so their agreement shows little, and RPBE has no dispersion, so it binds large fragments too weakly. A star marks what is adsorbed. Each fragment is alone in its cell on a clean face, where a film that grows is crowded and rough. Energies are electronic, with no zero-point energy unless they say so. The slab is W24Si60, with its lowest 48 atoms held, in a cell of 1.24 nm² by 25 Å, with a dipole correction. Its k-mesh is 2×2 shifted for structures and 3×3 for energies, which are extrapolated from a Gaussian smearing of 0.2 eV. Each energy had a search for lower electronic states. rev-vdW-DF2's also tested for a magnet, and the other methods have spin only where it found one. Wavenumbers are with the slab held still, so by the reduced mass the stretch of a bond to one of its atoms is too low, by up to about half where that atom is much the lighter. Reactants and products are each at their lowest found, and apart, from runs that aren't among those timed here. Atoms count as bonded within 1.22 times the sum of their covalent radii plus 0.1 Å, and hollows of different stacking aren't told apart.", "search": "The learned potential PET-MAD began 36 scans and 80 guesses with the bonds half made, and refined the lowest, which it also tried at 24 other places. Another learned potential climbed from 32 copies of the lowest tops. DFT tried 2 of the lowest paths, and a lower one may exist. Moves between sites and conformers are taken to be faster than the step. One calculator jumped between all these structures, which is the likely cause of any warning on its trajectory's energy.", "known_errors": ["Against 15 barriers of small molecules on Ru, Rh, Ir and NiAl, derived from measurements (three are those of functionals that match molecular beams, one of them RPBE), the mean absolute error was 0.41 eV (46% of the mean size) in rev-vdW-DF2, 0.50 (55%) in r²SCAN+rVV10, 0.35 (39%) in optB88-vdW and 0.16 (18%) in RPBE. On average rev-vdW-DF2 put the 7 from the gas 0.56 eV (77%) too low, the 5 splittings on the surface 0.29 eV (31%) too low and the 3 recombinations 0.28 eV (22%) too high. In rev-vdW-DF2, 29 differences between them of over 0.2 eV (0.87 on average) were 58% off, and 86% had the right sign. So rev-vdW-DF2 missed our pass mark (0.2 eV and 25%, with differences under 50% off and 85% right in sign). RPBE met it. Trends between faces are barely tested. No measured case had a halogen, a precursor or a large ligand, or was on Mo or a silicide.", "A random 162 steps were searched again on PET-MAD alone, about three times as hard and from another seed. In rev-vdW-DF2 its top was over 0.1 eV lower (about 14% of a typical barrier) in 24, and that much higher in 11. Only 10 of the lower ones were converged saddles that lead to the products, and those were at most 0.5 eV lower.", "As a test of the program alone, VASP made r²SCAN+rVV10 single points on the same structures for 1099 steps of smaller fragments without spin. Its barriers differed from our DFT code's by a mean 0.004 eV (0.6% of their mean size), and by at most 0.03."], "outcome": "The top is a saddle that was converged on DFT's forces, with a negative curvature along its mode. DFT relaxations from its two sides gave the structures before and after it. Those could stop at 0.05 eV/Å, so either may be a shelf and no true minimum.", "top_above_the_reactants_eV": {"r²SCAN+rVV10": 0.77, "optB88-vdW": 0.75, "RPBE": 0.91}, "reaction_energy_eV": {"rev-vdW-DF2": -0.52, "r²SCAN+rVV10": -0.66, "optB88-vdW": -0.44, "RPBE": -0.36, "range": "0.30 eV, 61% of their mean size (0.22 eV without RPBE)", "signs": "agree"}, "rates": {"about": "By transition-state theory, at kT/h over the highest in free energy of the top and the two sides, with no tunnelling, diffusion or count of equivalent paths. Where two fragments meet, a constant is per site, and is to be multiplied by both coverages. The adsorbate's atoms vibrate harmonically on a rigid slab, with imaginary modes and those under 50 cm⁻¹ raised to that, which understates the entropy of what is loosely bound.", "°C": [200, 300, 400], "forward": {"rev-vdW-DF2_zero_point_change_to_the_top_eV": -0.02, "rev-vdW-DF2_prefactor_over_the_top_at_300_°C_per_s": "6.9e+11", "log10_rate_constant_per_s": {"rev-vdW-DF2": [4.8, 6.0, 6.9], "r²SCAN+rVV10": [3.9, 5.3, 6.3], "optB88-vdW": [4.1, 5.5, 6.4], "RPBE": [2.3, 4.0, 5.2], "range": [2.5, 2.0, 1.7], "range_without_RPBE": [0.9, 0.7, 0.6]}}, "backward": {"rev-vdW-DF2_zero_point_change_to_the_top_eV": 0.01, "rev-vdW-DF2_prefactor_over_the_top_at_300_°C_per_s": "3.4e+12", "log10_rate_constant_per_s": {"rev-vdW-DF2": [-0.3, 1.9, 3.5], "r²SCAN+rVV10": [-2.7, 0.0, 1.8], "optB88-vdW": [-0.2, 2.1, 3.6], "RPBE": [-1.1, 1.3, 3.0], "range": [2.5, 2.1, 1.8], "range_without_RPBE": [2.5, 2.1, 1.8]}}}, "in_rev-vdW-DF2": {"apart": {"SiH2F*": "Si to 1 Si", "F*": "F to 1 Si", "SiH2*": "Si to 1 Si and 1 W"}, "along_the_path": {"before": {"eV_against_the_top_on_the_structures_mesh": -0.04, "parting_F1–Si2_Å": 1.65, "bonded": "Si to 1 Si"}, "top": {"eV_against_the_top_on_the_structures_mesh": 0.0, "parting_F1–Si2_Å": 1.73, "bonded": "F to 1 Si; Si to 2 Si"}, "after": {"eV_against_the_top_on_the_structures_mesh": -0.92, "parting_F1–Si2_Å": 3.38, "bonded": "F to 1 Si; Si to 2 Si"}}, "at_the_top": {"bonds_to_the_slab_Å": {"F1–Si(s)": [2.23], "Si2–Si(s)": [2.39, 2.83]}, "own_bonds_Å": {"F1–Si2": 1.73, "Si2–H3": 1.49, "Si2–H4": 1.49}, "bader_charge_e": -0.2, "bader_charges_e": {"F1": -0.88, "Si2": 1.95, "H3": -0.64, "H4": -0.63}, "work_function_eV": {"clean": 4.63, "with_it": 4.66}, "largest_move_of_a_slab_atom_Å": 0.36, "wavenumbers_cm-1": "60i 83 131 156 277 446 539 709 783 841 2123 2153", "structure_Å": "F1 0.00 0.00 1.93; Si2 -1.12 1.27 1.56; H3 -0.22 2.44 1.80; H4 -2.13 1.05 2.64; Si(s) 0.83 -0.56 -0.07; Si(s) -2.02 0.34 -0.45; Si(s) -2.80 3.00 0.08"}}, "run_times": ["a search for a fragment's poses with the learned potential PET-MAD (88 atoms): 211 s on 16 vCPUs (AMD EPYC).", "a search for a step's saddles with the learned potential PET-MAD (88 atoms): 3,715 s on 16 vCPUs (AMD EPYC).", "rev-vdW-DF2 search for a saddle and its ends in our DFT code, with the learned potential PET-MAD choosing the steps, 2 runs (88 atoms): 594 to 645 s each on 16 vCPUs (AMD EPYC).", "rev-vdW-DF2 relaxation of a slab in our DFT code (84 atoms): 26 s on 16 vCPUs (AMD EPYC).", "rev-vdW-DF2 single point on a slab in our DFT code, with a search for lower electronic states, 3 runs (84 to 88 atoms): 16 to 318 s each on 16 vCPUs (AMD EPYC).", "r²SCAN+rVV10 single point on a slab in our DFT code, with a search for lower electronic states, 2 runs (84 to 88 atoms): 82 to 147 s each on 16 vCPUs (AMD EPYC).", "optB88-vdW single point on a slab in our DFT code, with a search for lower electronic states, 2 runs (84 to 88 atoms): 29 to 57 s each on 16 vCPUs (AMD EPYC).", "RPBE single point on a slab in our DFT code, with a search for lower electronic states, 2 runs (84 to 88 atoms): 19 to 46 s each on 16 vCPUs (AMD EPYC).", "searches for saddles and their ends with a learned potential, and not DFT (88 atoms): 23 s on one shared H100.", "rev-vdW-DF2 force constants of an adsorbate by finite differences in our DFT code (88 atoms): 301 s on 16 vCPUs (AMD EPYC)."]}